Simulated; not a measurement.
{"case": "Sb in place of Si at the interface of NiSi(212) on Si(001)", "method": "The results below are calculated by density functional theory, and not measured. Each follows the name of its functional. The learned potential PET-MAD relaxed 270 starting structures. From its lowest and displacements of the best, r²SCAN in our DFT code (PAW, 500 eV, Gaussian smearing of 0.1 eV) relaxed 27 to 0.02 eV/Å on a shifted 3×3 k-mesh, and gave the listed sites' values on 6×6. The slab has a dipole correction. Its two ends are held, at the distance that PET-MAD's relaxation or else the clean cell gave, unless r²SCAN's stress across it was over 0.3 GPa and so reset that. HSE06, also in our DFT code, ran on the whole cell at r²SCAN's structures. Its value is its difference from r²SCAN on 4×4, added to r²SCAN's. Taking that on 3×3 instead moves the energies and shifts that are given by up to 0.01 eV. For 4 of HSE06's sites our DFT code warned that a state with a gap or unpaired electrons might lie lower, which wasn't pursued. Band edges are the bulk crystal's in the same functional, placed in the cell by the potential at its atoms. For the lower density, only each region's lowest site, and any undistorted rival of a distorted one, were relaxed again by r²SCAN in a wider cell, with spin where they had it and values on 3×3. The meshes leave a change of under about 0.03 eV between the densities unresolved. A site has spin only where a moment is given. Nothing has spin–orbit coupling.", "check_against_measurements": "This method failed its check against measurements: r²SCAN missed 14 segregation and partition energies at silicides and germanides by 0.46 eV (root mean square), against 0.28 eV for guessing zero, though nearly all of those rest on one study each and about half weren't at equilibrium. Its shifts at the lowest site missed 22 measured changes in the effective barrier, mostly at unknown densities of dopant, by 0.26 eV, against 0.29 eV for guessing no change, and had the right sign for only 11 of the 15 that were 0.1 eV or more. No measurement tested the segregation energy from the semiconductor's interior, which site is lowest, the barriers themselves, or any value in HSE06 or at the lower density.", "numerical_checks": "In 24 cases at contacts, r²SCAN single points in VASP came within 0.08 eV of our DFT code's for one segregation energy each and any shift, and a finer k-mesh moved those by up to 0.04 eV. A longer search found no lower site for that energy but for a form of Se in Si that only a dense sheet can take. A slab thinner by a fifth moved four dopants' energies at one contact by up to 0.07 eV from the semiconductor's interior and 0.13 eV from the metal's.", "limits": "This is one ordered interface at 0 K, with one dopant atom in each cell. It has no steps, dislocations, vacancies, clusters or second phases, which can dominate a real sample, and nothing tests whether so much of the dopant would dissolve.", "interface": "Calculated figures here are r²SCAN's, unless another method is named. NiSi (MnP type, space group Pnma, with a = 5.11, b = 3.35 and c = 5.57 Å before straining) is laid with its (212) face on Si(001), and its [−1 0 1] direction along the semiconductor's [1 −1 0]. The semiconductor has r²SCAN's own lattice, and the contact is strained to fit it, by +2.0% along that direction and +0.2% across it, with a shear strain of 2.2%. That leaves it under a mean tension of 3.0 GPa, which a relaxed film lacks. That stress lowers a dopant's energy inside the contact by about 0.09 eV for each 5 Å³ that it adds, and does the opposite for one that shrinks the crystal. This orientation was picked because it fits a small cell, and needn't be the one in which a real film grows. The Si ends in a plane of 3 Si (a whole one has 4), with 1 bond between those atoms. The next plane has 1 Ni, and the one over it 4 Ni and 4 Si. At the interface, 1 Ni lies off the contact's own sites, and is counted with it. The bonds from the semiconductor to the contact, up to 1.2 times the sum of the covalent radii, are 10 Si–Ni of 2.25 to 2.44 Å and 2 Si–Si of 2.50 to 2.63 Å. The slab has 29 Å of the semiconductor under 17 Å of the contact. The contact's far face is held on the strained crystal's sites, and is bare. Hydrogen closes every bond of the semiconductor's far face. The learned potential PET-MAD searched over where each crystal ends and how the two lie, with single atoms of Ni and Si added or removed, and r²SCAN relaxed 10 of its lowest structures. The lowest of those was taken. Short anneals with that potential then found no lower arrangement of the same atoms. The search may have missed a lower structure, and kept only abrupt ones, so any mixing or further reaction of the two crystals is left out. The structure wasn't compared with a measured one.", "definitions": "The segregation energy is that of the cell with Sb on the lowest site found at the interface, less that with it on the lowest found in one side's interior, both in place of Si. It is negative where the dopant prefers the interface, which reaches from about 3.4 Å under the boundary to 3.8 Å over it. The boundary is the height at which Si, below, meets NiSi. The energies in sites count from that lowest site at the interface. Every cell is neutral and has one dopant, so in an interior too the dopants form a sheet. Its carriers can pass to the other side, 1 to 2 nm away, so that reference isn't a bulk crystal's at a set Fermi level. The shift is the doped cell's barrier for electrons less the clean cell's, from the electrostatic potential at the deep atoms of each side, so that it includes any band bending in the first 1 to 2 nm. The barrier for holes changes by as much the other way. A barrier lies between the Fermi level and a band edge of bulk Si, and is negative where the Fermi level is in that band. Sb was also tried in place of Ni or as an interstitial, with DFT only where the potential put that near the lowest. Sites that replace different atoms are compared at the chemical potentials that the crystals Si and NiSi set.", "warnings": ["In r²SCAN the fit leaves NiSi under a mean tension of 3.0 GPa, which can move a misfitting dopant's energy there by tenths of an eV from a relaxed film's.", "Some of these results are doubtful; see the notes after them."], "dopant_density_in_1e14_per_cm2": 1.69, "segregation_energy_eV": {"from the interior of Si": {"r2SCAN": -0.94, "HSE06": -1.05}, "from the interior of NiSi": {"r2SCAN": -1.24, "HSE06": -1.11}}, "electron_barrier_shift_eV": {"r2SCAN": -0.17, "HSE06": -0.21}, "lowest_site_at_the_interface": {"relaxed_in": "r2SCAN", "place": "the first atomic layer of Si", "sort": "in place of Si", "height_over_the_boundary_A": 0.0, "neighbours": "2 Ni at 2.43 to 2.56 Å and 2 Si at 2.58 to 2.65 Å", "replaces_atom": 95}, "partition_energy_eV": {"inside NiSi less inside Si": {"r2SCAN": 0.3, "HSE06": 0.07}}, "barriers_eV": {"r2SCAN": {"clean": {"for electrons": 0.57, "for holes": 0.21}, "doped": {"for electrons": 0.4, "for holes": 0.38}}, "HSE06": {"clean": {"for electrons": 0.75, "for holes": 0.4}, "doped": {"for electrons": 0.54, "for holes": 0.61}}}, "at_a_lower_density_in_r2SCAN": {"dopant_density_in_1e14_per_cm2": 0.56, "segregation_energy_eV": {"from the interior of Si": -0.75, "from the interior of NiSi": -1.23}, "electron_barrier_shift_eV": -0.06, "neighbours_at_the_interface": "2 Ni at 2.43 to 2.54 Å and 2 Si at 2.58 to 2.65 Å"}, "sites": [{"relaxed_in": "r2SCAN", "place": "the interior of Si", "sort": "in place of Si", "height_over_the_boundary_A": -13.6, "neighbours": "4 Si at 2.56 to 2.57 Å", "replaces_atom": 44, "counts_as_the_interface": false, "energy_eV": {"r2SCAN": 0.94, "HSE06": 1.05}, "raises_the_upper_ends_levels_against_the_lowers_by_eV": {"r2SCAN": 0.63}}, {"relaxed_in": "r2SCAN", "place": "the seventh atomic layer of Si", "sort": "in place of Si", "height_over_the_boundary_A": -8.2, "neighbours": "4 Si at 2.56 to 2.57 Å", "replaces_atom": 48, "counts_as_the_interface": false, "energy_eV": {"r2SCAN": 0.81}, "raises_the_upper_ends_levels_against_the_lowers_by_eV": {"r2SCAN": 0.59}}, {"relaxed_in": "r2SCAN", "place": "the third atomic layer of Si", "sort": "in place of Si", "height_over_the_boundary_A": -2.6, "neighbours": "4 Si at 2.57 to 2.60 Å", "replaces_atom": 79, "counts_as_the_interface": true, "energy_eV": {"r2SCAN": 0.25, "HSE06": 0.29}, "electron_barrier_shift_eV": {"r2SCAN": -0.51, "HSE06": -0.6}}, {"relaxed_in": "r2SCAN", "place": "the second atomic layer of Si", "sort": "in place of Si", "height_over_the_boundary_A": -1.5, "neighbours": "2 Ni at 2.48 to 2.56 Å and 2 Si at 2.55 Å", "replaces_atom": 85, "counts_as_the_interface": true, "energy_eV": {"r2SCAN": 0.25}, "electron_barrier_shift_eV": {"r2SCAN": -0.29}}, {"relaxed_in": "r2SCAN", "place": "the second atomic layer of Si", "sort": "in place of Si", "height_over_the_boundary_A": -1.4, "neighbours": "2 Ni at 2.54 to 2.61 Å and 3 Si at 2.57 to 2.73 Å", "replaces_atom": 89, "counts_as_the_interface": true, "energy_eV": {"r2SCAN": 0.16}, "electron_barrier_shift_eV": {"r2SCAN": -0.34}}, {"relaxed_in": "r2SCAN", "place": "the second atomic layer of Si", "sort": "in place of Si", "height_over_the_boundary_A": -1.3, "neighbours": "4 Si at 2.55 to 2.64 Å", "replaces_atom": 94, "counts_as_the_interface": true, "energy_eV": {"r2SCAN": 0.11, "HSE06": 0.16}, "electron_barrier_shift_eV": {"r2SCAN": -0.3, "HSE06": -0.36}}, {"relaxed_in": "r2SCAN", "place": "the first atomic layer of Si", "sort": "in place of Si", "height_over_the_boundary_A": 0.0, "neighbours": "2 Ni at 2.43 to 2.56 Å and 2 Si at 2.58 to 2.65 Å", "replaces_atom": 95, "counts_as_the_interface": true, "energy_eV": {"r2SCAN": 0.0, "HSE06": 0.0}, "electron_barrier_shift_eV": {"r2SCAN": -0.17, "HSE06": -0.21}}, {"relaxed_in": "r2SCAN", "place": "the interior of NiSi", "sort": "in place of Si", "height_over_the_boundary_A": 7.7, "neighbours": "6 Ni at 2.43 to 2.55 Å and 1 Si at 2.78 Å", "replaces_atom": 136, "counts_as_the_interface": false, "energy_eV": {"r2SCAN": 1.32}}, {"relaxed_in": "r2SCAN", "place": "the interior of NiSi", "sort": "in place of Si", "height_over_the_boundary_A": 10.1, "neighbours": "6 Ni at 2.44 to 2.51 Å and 2 Si at 2.83 to 2.84 Å", "replaces_atom": 141, "counts_as_the_interface": false, "energy_eV": {"r2SCAN": 1.24, "HSE06": 1.11}}], "change_in_an_electrons_potential_energy": {"about": "In r²SCAN, with the dopant on that lowest site: the median over the other atoms in slices of 4 Å, against the deep atoms of Si.", "height_over_the_boundary_A": [-29, -26, -22, -18, -14, -10, -5, -2, 2, 6, 10, 14, 16], "eV": [0.0, 0.0, 0.0, 0.0, 0.0, 0.0, -0.01, 0.0, 0.14, 0.16, 0.17, 0.17, 0.17]}, "structures": {"about": "Cartesian positions in Å, both relaxed in r²SCAN. The doped one has the lowest site at the interface, and began from PET-MAD's relaxed structure. Atoms count from 1.", "cell": [[-7.6993, 0.0, 0.0], [-3.8496, -7.6993, 0.0], [0.0, 0.0, 59.5363]], "boundary_z": 36.39, "held_atoms": [1, 2, 9, 10, 17, 18, 25, 26, 33, 34, 35, 36, 37, 38, 39, 40, 161, 164, 165, 166, 169, 170, 171, 172, 173, 174, 175, 176], "clean": ["Si -7.377 -7.694 7.873", "Si -7.724 -5.769 9.159", "Si -1.946 -1.920 10.518", "Si -5.757 -7.696 11.877", "Si -7.681 -3.847 13.237", "Si -7.682 -1.923 14.598", "Si -5.757 -5.773 15.958", "Si -5.755 -3.849 17.320", "Si -11.227 -7.695 7.873", "Si -3.875 -5.770 9.158", "Si -5.796 -1.920 10.518", "Si -9.607 -7.695 11.877", "Si -3.832 -3.847 13.237", "Si -3.833 -1.923 14.598", "Si -9.607 -5.773 15.959", "Si -9.605 -3.849 17.320", "Si -3.527 -3.844 7.874", "Si -3.876 -1.919 9.159", "Si -9.645 -5.771 10.518", "Si -9.607 -3.846 11.877", "Si -7.681 -7.697 13.238", "Si -7.682 -5.772 14.598", "Si -1.907 -1.924 15.959", "Si -5.755 -7.698 17.319", "Si -7.377 -3.844 7.873", "Si -7.725 -1.919 9.159", "Si -5.795 -5.770 10.518", "Si -5.757 -3.846 11.877", "Si -11.531 -7.697 13.238", "Si -3.833 -5.772 14.598", "Si -5.757 -1.924 15.959", "Si -9.605 -7.698 17.319", "H -5.904 -7.695 7.668", "H -7.946 -7.692 6.501", "H -9.753 -7.694 7.671", "H -4.094 -7.695 6.500", "H -4.093 -3.845 6.500", "H -2.054 -3.844 7.674", "H -5.904 -3.844 7.670", "H -7.947 -3.843 6.502", "Si -11.530 -7.699 18.680", "Si -3.829 -5.776 20.042", "Si -5.753 -1.924 21.401", "Si -9.601 -7.703 22.767", "Si -3.828 -3.851 24.120", "Si -3.823 -1.931 25.486", "Si -9.600 -5.771 26.834", "Si -9.601 -3.866 28.220", "Si -7.690 -7.689 29.552", "Si -7.680 -7.699 18.680", "Si -7.679 -5.776 20.042", "Si -1.903 -1.926 21.402", "Si -5.751 -7.702 22.764", "Si -7.676 -3.851 24.122", "Si -7.679 -1.932 25.491", "Si -5.747 -5.774 26.849", "Si -5.742 -3.851 28.215", "Si -11.513 -7.702 29.552", "Si -7.680 -3.850 18.682", "Si -7.678 -1.925 20.040", "Si -5.753 -5.776 21.403", "Si -5.752 -3.849 22.760", "Si -11.527 -7.705 24.128", "Si -3.828 -5.774 25.480", "Si -5.748 -1.931 26.844", "Si -9.601 -7.695 28.184", "Si -3.824 -3.864 29.592", "Si -3.830 -3.850 18.681", "Si -3.828 -1.925 20.041", "Si -9.603 -5.778 21.404", "Si -9.601 -3.852 22.761", "Si -7.674 -7.702 24.127", "Si -7.671 -5.774 25.483", "Si -1.904 -1.935 26.858", "Si -5.752 -7.701 28.208", "Si -7.667 -3.858 29.573", "Si -7.673 -5.781 30.939", "Si -1.893 -1.842 32.259", "Si -1.921 -0.033 33.807", "Si -7.725 -3.847 34.862", "Si -7.108 -1.966 36.238", "Si -3.838 -5.808 30.947", "Si -5.738 -1.946 32.276", "Si -5.728 -0.011 33.618", "Si -3.830 -3.608 34.994", "Si -3.823 -1.906 30.912", "Si -9.602 -5.762 32.290", "Si -1.951 -3.760 33.565", "Si -3.908 -0.290 35.123", "Si -8.212 -5.750 36.138", "Si -7.661 -1.921 30.914", "Si -5.762 -5.854 32.329", "Si -5.729 -3.911 33.626", "Si -11.432 -7.674 35.041", "Si -10.569 -6.046 36.576", "Ni -6.897 -5.367 38.033", "Ni -3.077 -3.878 37.142", "Ni -7.942 -7.591 37.491", "Ni -8.204 -1.398 38.311", "Si -5.873 -1.203 38.273", "Si -8.507 -3.631 37.724", "Si -5.280 -4.060 37.338", "Si -2.670 -1.709 37.620", "Ni -2.820 -0.669 39.616", "Ni -10.648 -6.893 38.771", "Ni -4.331 -2.768 39.102", "Ni -8.155 -4.220 39.983", "Si -5.847 -4.345 39.821", "Si -8.397 -6.486 39.433", "Si -5.206 -6.786 38.836", "Si -2.708 -4.663 39.238", "Ni -2.733 -3.526 41.203", "Ni -6.566 -2.107 40.350", "Ni -4.191 -5.724 40.759", "Ni -8.012 -7.115 41.625", "Si -5.729 -7.259 41.431", "Si -4.363 -1.663 41.088", "Si -1.151 -1.999 40.525", "Si -10.225 -7.557 40.921", "Ni -6.477 -4.987 41.985", "Ni -7.895 -0.906 42.393", "Si -8.768 -4.878 42.161", "Si -6.260 -2.751 42.542", "Ni -4.678 -2.037 36.473", "Ni -10.320 -6.427 42.876", "Ni -4.034 -2.349 43.256", "Si -1.755 -2.447 43.057", "Si -4.245 -4.582 42.702", "Ni -6.358 -1.612 44.496", "Ni -2.521 -0.196 43.626", "Ni -7.794 -3.798 44.019", "Ni -3.928 -5.229 44.879", "Si -9.342 -5.340 44.708", "Si -4.144 -7.473 44.362", "Si -4.798 -0.085 43.807", "Si -6.154 -5.657 44.156", "Ni -6.238 -4.529 46.114", "Ni -2.401 -3.083 45.249", "Ni -7.674 -6.712 45.652", "Ni -7.664 -0.444 46.541", "Si -5.388 -0.549 46.372", "Si -7.871 -2.681 45.988", "Si -4.686 -2.970 45.441", "Si -2.190 -0.852 45.811", "Ni -6.103 -7.425 47.774", "Ni -9.992 -5.993 46.878", "Ni -3.708 -1.890 47.295", "Ni -7.546 -3.368 48.157", "Si -5.256 -3.448 47.947", "Si -7.769 -5.586 47.597", "Si -4.566 -5.883 47.070", "Si -2.070 -3.748 47.424", "Ni -2.148 -2.631 49.382", "Ni -6.016 -1.234 48.583", "Ni -3.585 -4.796 48.889", "Ni -7.429 -6.209 49.739", "Si -5.136 -6.325 49.672", "Si -3.794 -0.761 49.282", "Si -0.596 -1.090 48.730", "Si -9.651 -6.663 49.068", "Ni -9.743 -5.500 51.006", "Ni -5.883 -4.088 50.078", "Ni -11.156 -7.694 50.548", "Ni -3.463 -1.415 51.402", "Si -1.179 -1.526 51.226", "Si -3.678 -3.651 50.865", "Si -8.166 -3.949 50.406", "Si -5.636 -1.890 50.810", "Ni -5.782 -0.709 52.641", "Ni -5.796 -6.973 51.775", "Ni -7.215 -2.888 52.171", "Ni -3.351 -4.323 53.036", "Si -8.767 -4.435 52.861", "Si -3.566 -6.560 52.499", "Si -8.080 -6.862 51.951", "Si -5.581 -4.737 52.312"], "doped": ["Si -7.377 -7.694 7.741", "Si -7.724 -5.769 9.028", "Si -1.945 -1.924 10.387", "Si -5.753 -7.700 11.747", "Si -7.676 -3.854 13.108", "Si -7.674 -1.931 14.470", "Si -5.748 -5.784 15.830", "Si -5.744 -3.861 17.193", "Si -11.227 -7.695 7.741", "Si -3.875 -5.770 9.027", "Si -5.794 -1.924 10.388", "Si -9.602 -7.700 11.747", "Si -3.826 -3.854 13.108", "Si -3.825 -1.931 14.470", "Si -9.598 -5.784 15.831", "Si -9.593 -3.861 17.193", "Si -3.527 -3.844 7.742", "Si -3.876 -1.919 9.027", "Si -9.644 -5.774 10.387", "Si -9.602 -3.850 11.747", "Si -7.676 -7.704 13.109", "Si -7.674 -5.780 14.469", "Si -1.898 -1.934 15.831", "Si -5.744 -7.710 17.192", "Si -7.377 -3.844 7.742", "Si -7.725 -1.919 9.028", "Si -5.794 -5.774 10.388", "Si -5.752 -3.850 11.747", "Si -11.526 -7.704 13.108", "Si -3.825 -5.780 14.469", "Si -5.748 -1.935 15.832", "Si -9.593 -7.710 17.192", "H -5.904 -7.695 7.537", "H -7.946 -7.692 6.369", "H -9.753 -7.694 7.540", "H -4.094 -7.695 6.369", "H -4.093 -3.845 6.369", "H -2.054 -3.844 7.542", "H -5.904 -3.844 7.539", "H -7.947 -3.843 6.370", "Si -11.517 -7.713 18.554", "Si -3.814 -5.791 19.917", "Si -5.737 -1.943 21.275", "Si -9.583 -7.723 22.641", "Si -3.807 -3.872 23.998", "Si -3.801 -1.953 25.366", "Si -9.574 -5.801 26.708", "Si -9.573 -3.898 28.093", "Si -7.658 -7.711 29.440", "Si -7.667 -7.713 18.554", "Si -7.664 -5.791 19.917", "Si -1.887 -1.945 21.275", "Si -5.732 -7.722 22.638", "Si -7.656 -3.871 24.000", "Si -7.656 -1.953 25.371", "Si -5.724 -5.804 26.721", "Si -5.721 -3.884 28.087", "Si -11.484 -7.730 29.437", "Si -7.667 -3.865 18.555", "Si -7.663 -1.940 19.914", "Si -5.737 -5.794 21.279", "Si -5.734 -3.867 22.637", "Si -11.508 -7.728 24.003", "Si -3.804 -5.798 25.355", "Si -5.725 -1.956 26.727", "Si -9.571 -7.718 28.069", "Si -3.799 -3.908 29.455", "Si -3.818 -3.865 18.555", "Si -3.813 -1.940 19.914", "Si -9.587 -5.796 21.280", "Si -9.582 -3.870 22.638", "Si -7.654 -7.727 24.001", "Si -7.648 -5.800 25.355", "Si -1.881 -1.960 26.739", "Si -5.724 -7.724 28.090", "Si -7.642 -3.892 29.452", "Si -7.649 -5.802 30.838", "Si -1.866 -1.907 32.119", "Si -1.953 -0.095 33.644", "Si -7.667 -3.846 34.766", "Si -7.102 -2.022 36.226", "Si -3.812 -5.837 30.837", "Si -5.684 -1.998 32.134", "Si -5.677 -0.069 33.473", "Si -3.783 -3.552 34.935", "Si -3.785 -1.954 30.763", "Si -9.583 -5.786 32.192", "Si -1.917 -3.786 33.486", "Si -3.893 -0.301 35.035", "Si -7.931 -5.781 36.036", "Si -7.623 -1.955 30.791", "Si -5.732 -5.868 32.229", "Si -5.668 -3.920 33.537", "Si -11.447 -7.917 34.788", "Sb -10.550 -6.067 36.354", "Ni -6.909 -5.354 38.025", "Ni -3.102 -3.788 37.158", "Ni -7.950 -7.593 37.478", "Ni -8.196 -1.378 38.281", "Si -5.876 -1.188 38.261", "Si -8.533 -3.615 37.724", "Si -5.329 -3.978 37.368", "Si -2.659 -1.657 37.603", "Ni -2.843 -0.659 39.622", "Ni -10.660 -6.875 38.776", "Ni -4.346 -2.742 39.103", "Ni -8.166 -4.219 39.981", "Si -5.858 -4.332 39.836", "Si -8.411 -6.479 39.422", "Si -5.226 -6.780 38.863", "Si -2.721 -4.624 39.248", "Ni -2.744 -3.501 41.203", "Ni -6.579 -2.097 40.344", "Ni -4.195 -5.708 40.750", "Ni -8.033 -7.096 41.617", "Si -5.742 -7.245 41.430", "Si -4.385 -1.643 41.093", "Si -1.159 -1.984 40.506", "Si -10.241 -7.548 40.915", "Ni -6.494 -4.981 41.991", "Ni -7.908 -0.897 42.387", "Si -8.784 -4.864 42.166", "Si -6.272 -2.742 42.538", "Ni -4.684 -2.014 36.414", "Ni -10.330 -6.418 42.870", "Ni -4.044 -2.335 43.252", "Si -1.765 -2.433 43.056", "Si -4.254 -4.569 42.697", "Ni -6.368 -1.604 44.494", "Ni -2.529 -0.182 43.620", "Ni -7.805 -3.787 44.016", "Ni -3.935 -5.219 44.875", "Si -9.350 -5.333 44.707", "Si -4.151 -7.463 44.357", "Si -4.808 -0.075 43.805", "Si -6.162 -5.648 44.159", "Ni -6.243 -4.520 46.112", "Ni -2.408 -3.076 45.246", "Ni -7.682 -6.707 45.652", "Ni -7.672 -0.436 46.538", "Si -5.397 -0.542 46.371", "Si -7.878 -2.674 45.989", "Si -4.692 -2.961 45.438", "Si -2.197 -0.844 45.807", "Ni -6.108 -7.420 47.774", "Ni -9.999 -5.985 46.876", "Ni -3.716 -1.881 47.294", "Ni -7.551 -3.364 48.158", "Si -5.260 -3.441 47.946", "Si -7.773 -5.581 47.595", "Si -4.573 -5.877 47.067", "Si -2.075 -3.740 47.423", "Ni -2.152 -2.624 49.382", "Ni -6.019 -1.229 48.582", "Ni -3.589 -4.790 48.886", "Ni -7.432 -6.203 49.736", "Si -5.138 -6.321 49.672", "Si -3.798 -0.755 49.284", "Si -0.598 -1.085 48.728", "Si -9.656 -6.657 49.066", "Ni -9.743 -5.500 51.006", "Ni -5.885 -4.085 50.077", "Ni -11.157 -7.691 50.546", "Ni -3.463 -1.415 51.402", "Si -1.179 -1.526 51.226", "Si -3.678 -3.651 50.865", "Si -8.168 -3.946 50.406", "Si -5.638 -1.888 50.810", "Ni -5.782 -0.709 52.641", "Ni -5.796 -6.973 51.775", "Ni -7.215 -2.888 52.171", "Ni -3.351 -4.323 53.036", "Si -8.767 -4.435 52.861", "Si -3.566 -6.560 52.499", "Si -8.080 -6.862 51.951", "Si -5.581 -4.737 52.312"]}, "notes_on_the_results": {"warnings": ["In r²SCAN a site about halfway to the interior of Si differs from the like site there by −0.14 eV, so that reference depends on its depth or its neighbours.", "In r²SCAN the segregation energy from Si changes by +0.19 eV at the lower density, so the main value isn't a lone dopant's."]}, "run_times": ["r²SCAN relaxation in our DFT code, 28 runs (176 to 177 atoms): 235 to 504 s each on 16 vCPUs (AMD EPYC).", "search of the dopant's sites with the learned potential PET-MAD (176 atoms): 995 s on 16 vCPUs (AMD EPYC).", "r²SCAN single point in our DFT code, 26 runs (2 to 176 atoms): 3 to 1,436 s each on 16 vCPUs (AMD EPYC, Intel Xeon).", "HSE06 single point in our DFT code, 6 runs (176 atoms): 590 to 1,401 s each on 60 vCPUs (AMD EPYC, Intel Xeon).", "HSE06 single point in our DFT code, 6 runs (176 atoms): 484 to 624 s each on 32 vCPUs (AMD EPYC).", "run in our DFT code that needed a larger machine, 4 runs (528 atoms): 556 to 1,065 s each on 32 vCPUs (AMD EPYC).", "r²SCAN relaxation in our DFT code, 4 runs (528 atoms): 962 to 1,357 s each on 60 vCPUs (Intel Xeon).", "r²SCAN single point in our DFT code, 4 runs (528 atoms): 433 to 1,335 s each on 60 vCPUs (AMD EPYC, Intel Xeon).", "r²SCAN band edges of a bulk crystal in our DFT code, 2 runs (2 atoms): 5 s each on 16 vCPUs (AMD EPYC).", "HSE06 band edges of a bulk crystal in our DFT code (2 atoms): 7 s on 16 vCPUs (AMD EPYC)."]}